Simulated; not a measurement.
{"formula": "Fe2PtAl", "space_group": "P4/mmm", "property": "magnetocrystalline anisotropy and orbital moments", "method": {"name": "r²SCAN with spin–orbit coupling, in the projected form, by second variation, summed by tetrahedra, without the spins' canting", "program": "dft", "known_error": "On 20 ferromagnetic metals in our tests, given their measured structures and orders, it had the measured easy direction for 16 and the anisotropy constant within a factor of two for 10, but another order can reverse its sign. r²SCAN has no unique form for spins that can tilt. On 60 random magnets with small cells, in the DFT code but with smearing, older PAW data and coarser k-meshes, the spin–orbit part in its multicollinear form, which we trust less, differed from the projected form's by a median of 21%, and had the other sign for 6."}, "notes": ["The anisotropy is for 0 K, and includes the dipolar energy. We haven't tested the orbital moments against measurements.", "The remaining notes are on the crystal's structure and ground state.", "r²SCAN puts the magnetic metals Cr, Fe and Co too low in energy beside many of their compounds, so one that has been made can seem unstable, most of all where that element is among its competing phases.", "r²SCAN can give a metal moments that are too large, or that the real one lacks, and can choose the wrong order."], "caution": "Some of these results are doubtful; see the notes after them.", "structure": {"cell": {"a": 3.641, "c": 4.003}, "sites": [["Fe", "2e", 0, 0.5, 0.5], ["Pt", "1a", 0, 0, 0], ["Al", "1c", 0.5, 0.5, 0]], "relaxed_in": "r²SCAN", "starting_structure": "a calculated one from the Alexandria database"}, "values": {"anisotropy_constant_MJ_per_m3": -0.6, "anisotropy_energy_meV_per_magnetic_atom": -0.099, "easy_plane_at_right_angles_to": "c", "direction_is_clear_of_the_k_point_error": true, "field_that_turns_it_out_of_the_plane_T": 1.2, "spin_magnetisation_T": 1.21, "orbital_moments_μB": {"spins along c": {"Fe": 0.061, "Pt": 0.022, "Al": -0.001}, "spins along [110]": {"Fe": 0.069, "Pt": 0.041, "Al": -0.002}}}, "ground_state": {"method": "r²SCAN", "program": "dft", "energy_above_hull_meV_per_atom": 85, "magnetic_order": "ferromagnetic"}, "notes_on_the_results": {"notes": ["Spin–orbit coupling is added to the collinear state by second variation. In r²SCAN the spin moments within atomic spheres are Fe 2.88, Pt 0.13, Al −0.11 μB.", "The spins lie in the plane at right angles to c. Along c they cost 0.099 meV per magnetic atom more, so K = −0.60 MJ/m³, to within about 0.26 from the k-points and how they are summed.", "In meV per magnetic atom, the energy along [110] less that along c is made of −0.008 from spin–orbit coupling in second variation with smearing, −0.026 from removing the smearing and −0.066 from the dipolar fields between the atoms (without a sample's shape). Half the change in each element's spin–orbit energy is Fe −0.141, Pt +0.151, Al −0.002. That splits what two elements cause together equally between them, and would add up to the first part if second order were exact. The shares leave out what removing the smearing adds, so they are at best a rough guide to which element causes the anisotropy.", "Orbital moments are means over a site's atoms, projected on orthogonalised (Löwdin) atomic orbitals, in second variation, and positive where parallel to the atom's spin.", "As a magnet it has no easy axis, and so no magnetic hardness.", "The elements' parts nearly cancel, so second variation may be far off a self-consistent result.", "The dipolar part is summed over the spin density of the run without spin–orbit coupling. It leaves out each atom's field on itself, taking an atom to be all the points that lie nearest to it. With touching spheres as the atoms, it would be −0.064 meV per magnetic atom, in place of −0.066.", "In its projected form, r²SCAN sees the spin density only along the direction that is being tested, so a tilt of the spins away from that direction has no exchange field. Symmetry lets the spins cant when they lie along some of these directions. The projected form leaves out the energy of that canting, which can exceed the whole anisotropy, and reverse its sign.", "By the DFT code's own check, second variation's spin–orbit part may be off even in sign, through terms of higher order in the coupling or too coarse a k-mesh.", "The finest k-mesh has 18,522 points. The directions' energies are summed on it by tetrahedra, which have no smearing but converge more slowly with the k-mesh. The density, the spin and orbital moments and the elements' shares have a Gaussian smearing of 0.1 eV. The PAW data and the cutoff, of 627 eV, are the defaults of the DFT code."]}, "run_times": {"this_property": ["r²SCAN single point (4 atoms, 686 k-points, spin-polarised): 8 s on 4 vCPUs (Intel Xeon).", "NumPy and SciPy, dipolar sum over the spin density: 1 s on 4 vCPUs (Intel Xeon).", "r²SCAN single point with force-theorem magnetic anisotropy, continued from the converged state, 2 runs (4 atoms, 686 k-points, spin-polarised): 56 s (5,488-point k-mesh for the non-self-consistent bands) and 2.0 min (18,522-point k-mesh for the non-self-consistent bands) on 4 vCPUs (Intel Xeon).", "Together these used 12 vCPU-minutes."]}}